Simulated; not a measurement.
{"series": "Ions by the loss of Me from MMe2(dmae), in the gas", "what_changes": "the central atom, M", "about": "These values are gathered from the members' own records, and the series may have further members that aren't given here. A pair of members is compared in the methods that have both. The methods disagree on it if two put it in opposite orders, each by more than any stated margin, and it's otherwise too close to tell if one is within that margin. Signs are counted likewise. A percentage is null where the mean size is within the margin. Agreement between methods doesn't show that they're right.", "quantities": [{"quantity": "the threshold at 0 K of dissociative attachment, with the electron on what is lost, in eV", "methods_and_checks": ["A threshold is the least energy that an electron has to bring for the parts at rest, with no barrier or resonance calculated, and a negative one means that the step gives out energy. Single points in PySCF, in a triple-zeta basis with diffuse functions (quadruple zeta for CCSD(T)), on ωB97X-D3(BJ) structures, with a shared spin–orbit shift and, unless the value is vertical, zero-point energy. A member may never have been made. Each ion has the lowest form that any start reached. Other isomers weren't searched for, and may lie lower. Thresholds of attachment aren't checked against measurements."], "members": [{"member": "e⁻ + BMe2(dmae) → BMe(dmae) + CH3⁻", "ωB97M-V": 4.15, "PBE0-D3(BJ)": 4.01, "r²SCAN-D4": 3.85, "B2GP-PLYP-D3(BJ)": 4.07, "CCSD(T)": 4.06}, {"member": "e⁻ + AlMe2(dmae) → AlMe(dmae) + CH3⁻", "ωB97M-V": 3.79, "PBE0-D3(BJ)": 3.62, "r²SCAN-D4": 3.54, "B2GP-PLYP-D3(BJ)": 3.69, "CCSD(T)": 3.64}, {"member": "e⁻ + GaMe2(dmae) → GaMe(dmae) + CH3⁻", "ωB97M-V": 3.27, "PBE0-D3(BJ)": 3.26, "r²SCAN-D4": 3.15, "B2GP-PLYP-D3(BJ)": 3.32}, {"member": "e⁻ + InMe2(dmae) → InMe(dmae) + CH3⁻", "ωB97M-V": 2.76, "PBE0-D3(BJ)": 2.73, "r²SCAN-D4": 2.59, "B2GP-PLYP-D3(BJ)": 2.76}], "agreement": {"margin": 0.05, "all methods": {"on_each_member's_sign": {"agree": 4, "disagree": 0}, "on_each_pair's_order": {"agree": 6, "disagree": 0}}, "PBE0-D3(BJ) against ωB97M-V": {"on_each_member's_sign": {"agree": 4, "disagree": 0}, "on_each_pair's_order": {"agree": 6, "disagree": 0}, "mean_difference": -0.0875, "mean_absolute_difference_as_percent_of_the_mean_size": 2.5, "mean_absolute_difference_in_changes_between_members_as_percent_of_their_mean_size": 12.6}, "r²SCAN-D4 against ωB97M-V": {"on_each_member's_sign": {"agree": 4, "disagree": 0}, "on_each_pair's_order": {"agree": 6, "disagree": 0}, "mean_difference": -0.21, "mean_absolute_difference_as_percent_of_the_mean_size": 6.0, "mean_absolute_difference_in_changes_between_members_as_percent_of_their_mean_size": 13.2}, "B2GP-PLYP-D3(BJ) against ωB97M-V": {"on_each_member's_sign": {"agree": 4, "disagree": 0}, "on_each_pair's_order": {"agree": 6, "disagree": 0}, "mean_difference": -0.0325, "mean_absolute_difference_as_percent_of_the_mean_size": 1.6, "mean_absolute_difference_in_changes_between_members_as_percent_of_their_mean_size": 11.3}, "CCSD(T) against ωB97M-V": {"on_each_member's_sign": {"agree": 2, "disagree": 0}, "on_each_pair's_order": {"agree": 1, "disagree": 0}, "mean_difference": -0.12, "mean_absolute_difference_as_percent_of_the_mean_size": 3.0, "mean_absolute_difference_in_changes_between_members_as_percent_of_their_mean_size": 16.7}}}, {"quantity": "the threshold at 0 K of dissociative ionisation, in eV", "methods_and_checks": ["A threshold is the least energy that an electron has to bring for the parts at rest, with no barrier or resonance calculated, and a negative one means that the step gives out energy. Single points in PySCF, in a triple-zeta basis with diffuse functions (quadruple zeta for CCSD(T)), on ωB97X-D3(BJ) structures, with a shared spin–orbit shift and, unless the value is vertical, zero-point energy. A member may never have been made. Each ion has the lowest form that any start reached. Other isomers weren't searched for, and may lie lower. The check that follows covers only the members that are marked as within it. On 16 measured thresholds of dissociative ionisation (of halomethanes, three hydrides and three carbonyls), ωB97M-V is off by a mean of 0.25 eV (2.1%), which passes the limit of 3% that was set beforehand, as do its trends."], "members": [{"member": "e⁻ + BMe2(dmae) → BMe(dmae)⁺ + CH3 + 2 e⁻", "ωB97M-V": 7.8, "PBE0-D3(BJ)": 7.73, "r²SCAN-D4": 7.61, "B2GP-PLYP-D3(BJ)": 7.66, "CCSD(T)": 7.84}, {"member": "e⁻ + AlMe2(dmae) → AlMe(dmae)⁺ + CH3 + 2 e⁻", "ωB97M-V": 8.57, "PBE0-D3(BJ)": 8.49, "r²SCAN-D4": 8.41, "B2GP-PLYP-D3(BJ)": 8.45, "CCSD(T)": 8.6}, {"member": "e⁻ + GaMe2(dmae) → GaMe(dmae)⁺ + CH3 + 2 e⁻", "ωB97M-V": 8.42, "PBE0-D3(BJ)": 8.3, "r²SCAN-D4": 8.22, "B2GP-PLYP-D3(BJ)": 8.31}, {"member": "e⁻ + InMe2(dmae) → InMe(dmae)⁺ + CH3 + 2 e⁻", "ωB97M-V": 8.27, "PBE0-D3(BJ)": 8.11, "r²SCAN-D4": 8.01, "B2GP-PLYP-D3(BJ)": 8.12}], "agreement": {"margin": 0.05, "all methods": {"on_each_member's_sign": {"agree": 4, "disagree": 0}, "on_each_pair's_order": {"agree": 6, "disagree": 0}}, "PBE0-D3(BJ) against ωB97M-V": {"on_each_member's_sign": {"agree": 4, "disagree": 0}, "on_each_pair's_order": {"agree": 6, "disagree": 0}, "mean_difference": -0.107, "mean_absolute_difference_as_percent_of_the_mean_size": 1.3, "mean_absolute_difference_in_changes_between_members_as_percent_of_their_mean_size": 12.6}, "r²SCAN-D4 against ωB97M-V": {"on_each_member's_sign": {"agree": 4, "disagree": 0}, "on_each_pair's_order": {"agree": 6, "disagree": 0}, "mean_difference": -0.202, "mean_absolute_difference_as_percent_of_the_mean_size": 2.5, "mean_absolute_difference_in_changes_between_members_as_percent_of_their_mean_size": 12.6}, "B2GP-PLYP-D3(BJ) against ωB97M-V": {"on_each_member's_sign": {"agree": 4, "disagree": 0}, "on_each_pair's_order": {"agree": 6, "disagree": 0}, "mean_difference": -0.13, "mean_absolute_difference_as_percent_of_the_mean_size": 1.6, "mean_absolute_difference_in_changes_between_members_as_percent_of_their_mean_size": 5.7}, "CCSD(T) against ωB97M-V": {"on_each_member's_sign": {"agree": 2, "disagree": 0}, "on_each_pair's_order": {"agree": 1, "disagree": 0}, "mean_difference": 0.035, "mean_absolute_difference_as_percent_of_the_mean_size": 0.4, "mean_absolute_difference_in_changes_between_members_as_percent_of_their_mean_size": 1.3}}}, {"quantity": "the threshold at 0 K of dissociative attachment, with the electron on what remains, in eV", "methods_and_checks": ["A threshold is the least energy that an electron has to bring for the parts at rest, with no barrier or resonance calculated, and a negative one means that the step gives out energy. Single points in PySCF, in a triple-zeta basis with diffuse functions (quadruple zeta for CCSD(T)), on ωB97X-D3(BJ) structures, with a shared spin–orbit shift and, unless the value is vertical, zero-point energy. A member may never have been made. Each ion has the lowest form that any start reached. Other isomers weren't searched for, and may lie lower. Thresholds of attachment aren't checked against measurements."], "members": [{"member": "e⁻ + BMe2(dmae) → BMe(dmae)⁻ (rearranged) + CH3", "note": "BMe(dmae)⁻ has 1 stretched or broken B–N bond (3.93 Å). So this value isn't comparable with an intact ion's.", "ωB97M-V": 4.36, "PBE0-D3(BJ)": 4.35, "r²SCAN-D4": 4.14, "B2GP-PLYP-D3(BJ)": 4.32, "CCSD(T)": 4.31}, {"member": "e⁻ + AlMe2(dmae) → AlMe(dmae)⁻ + CH3", "ωB97M-V": 3.39, "PBE0-D3(BJ)": 3.29, "r²SCAN-D4": 3.19, "B2GP-PLYP-D3(BJ)": 3.38, "CCSD(T)": 3.3}, {"member": "e⁻ + GaMe2(dmae) → GaMe(dmae)⁻ + CH3", "ωB97M-V": 2.41, "PBE0-D3(BJ)": 2.4, "r²SCAN-D4": 2.25, "B2GP-PLYP-D3(BJ)": 2.47}, {"member": "e⁻ + InMe2(dmae) → InMe(dmae)⁻ + CH3", "ωB97M-V": 1.49, "PBE0-D3(BJ)": 1.42, "r²SCAN-D4": 1.22, "B2GP-PLYP-D3(BJ)": 1.43}], "agreement": {"margin": 0.05, "all methods": {"on_each_member's_sign": {"agree": 4, "disagree": 0}, "on_each_pair's_order": {"agree": 6, "disagree": 0}}, "PBE0-D3(BJ) against ωB97M-V": {"on_each_member's_sign": {"agree": 4, "disagree": 0}, "on_each_pair's_order": {"agree": 6, "disagree": 0}, "mean_difference": -0.0475, "mean_absolute_difference_as_percent_of_the_mean_size": 1.6, "mean_absolute_difference_in_changes_between_members_as_percent_of_their_mean_size": 3.4}, "r²SCAN-D4 against ωB97M-V": {"on_each_member's_sign": {"agree": 4, "disagree": 0}, "on_each_pair's_order": {"agree": 6, "disagree": 0}, "mean_difference": -0.213, "mean_absolute_difference_as_percent_of_the_mean_size": 7.3, "mean_absolute_difference_in_changes_between_members_as_percent_of_their_mean_size": 3.6}, "B2GP-PLYP-D3(BJ) against ωB97M-V": {"on_each_member's_sign": {"agree": 4, "disagree": 0}, "on_each_pair's_order": {"agree": 6, "disagree": 0}, "mean_difference": -0.0125, "mean_absolute_difference_as_percent_of_the_mean_size": 1.5, "mean_absolute_difference_in_changes_between_members_as_percent_of_their_mean_size": 4.1}, "CCSD(T) against ωB97M-V": {"on_each_member's_sign": {"agree": 2, "disagree": 0}, "on_each_pair's_order": {"agree": 1, "disagree": 0}, "mean_difference": -0.07, "mean_absolute_difference_as_percent_of_the_mean_size": 1.8, "mean_absolute_difference_in_changes_between_members_as_percent_of_their_mean_size": 4.1}}}]}